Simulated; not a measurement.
{"formula": "TaV3C2As2", "space_group": "P3m1", "property": "Bader charges", "method": {"name": "r²SCAN, with Bader's analysis of the density", "program": "our DFT code", "known_error": "In our tests on over 100 crystals, our DFT code's and VASP's mean charges of an element differed by 0.01 e in the median, and by about 0.3 e at most, in perchlorates, where our DFT code's match a calculation with all the electrons."}, "notes": ["Sites are numbered by element in the order of the structure's list, and are given only where an element's atoms differ by 0.05 e or more.", "A Bader charge is not an oxidation state: in a salt it's usually smaller, and in an alloy it also counts how the atoms share the space.", "Our own script averages the atoms' charges, and gives any maximum of the density on a bond between two like atoms of a non-metal or metalloid to those atoms.", "Electrons between the atoms, as in an electride, count as an atom's unless the density has a maximum there.", "The values leave out spin–orbit coupling."], "values": {"mean_charges_e": {"Ta": 1.6, "V": 1.35, "C": -1.83, "As": -1.0}, "charges_of_unlike_sites_e": {"C1": -1.76, "C2": -1.89, "As1": -0.95, "As2": -1.05}, "mean_basin_volumes_Å3": {"Ta": 12.1, "V": 8.8, "C": 11.4, "As": 19.0}}, "structure": {"cell": {"a": 3.177, "c": 11.356}, "sites": [["Ta", "1a", 0, 0, 0], ["V", "1a", 0, 0, 0.3216], ["V", "1b", "1/3", "2/3", 0.4982], ["V", "1b", "1/3", "2/3", 0.808], ["C", "1c", "2/3", "1/3", 0.41], ["C", "1c", "2/3", "1/3", 0.8959], ["As", "1a", 0, 0, 0.6532], ["As", "1b", "1/3", "2/3", 0.1683]], "relaxed_in": "r²SCAN", "starting_structure": "a calculated one from the Open Quantum Materials Database"}, "ground_state": {"method": "r²SCAN", "program": "our DFT code", "energy_above_hull_meV_per_atom": 35, "magnetic_order": "none"}, "run_times": {"this_property": ["Our DFT code, r²SCAN single point with Bader charges (8 atoms, 1,215 k-points): 36 s on 4 vCPUs (AMD EPYC)."]}}